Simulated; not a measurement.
{"formula": "Zr5Au3", "space_group": "P4/mmm", "property": "electric field gradients and quadrupole couplings", "method": {"name": "r²SCAN", "program": "dft", "known_error": "These runs use the DFT code's usual PAW data, as the ground state did."}, "notes": ["The gradients are for atoms at rest. Vzz is the tensor's principal value of largest size. A coupling is the size of eQVzz/h, for the isotope's tabulated quadrupole moment Q (Stone, IAEA, INDC(NDS)-0833, 2021). A site's number counts its element's sites in the structure's order.", "Spin–orbit coupling is left out, which can move the gradients at and beside Au. In our tests it moved some heavy elements' by next to nothing, and Bi's in Bi₂Se₃ by over half.", "The gradients are those of the magnetic state, whose order, uneven filling of the orbitals or slight distortion can give a site a gradient or an asymmetry that the structure's symmetry forbids. Where it makes a site's atoms differ, the largest is given. An NQR line leaves out the hyperfine field of that order, which would split it.", "The remaining notes are on the crystal's structure and ground state.", "r²SCAN can give a metal moments that are too large, or that the real one lacks, and can choose the wrong order."], "caution": "Some of these results are doubtful; see the notes after them.", "structure": {"cell": {"a": 3.314, "c": 15.17}, "sites": [["Zr", "1a", 0, 0, 0], ["Zr", "2g", 0, 0, 0.241], ["Zr", "2h", 0.5, 0.5, 0.3778], ["Au", "1b", 0, 0, 0.5], ["Au", "2h", 0.5, 0.5, 0.1263]], "relaxed_in": "r²SCAN", "starting_structure": "a calculated one from the Alexandria database"}, "values": {"sites": {"Zr1": {"Vzz_1e21_V_per_m2": 0.42, "asymmetry": 0.13, "isotope": "91Zr", "quadrupole_coupling_size_MHz": 1.81, "highest_NQR_line_MHz": 0.54}, "Zr2": {"Vzz_1e21_V_per_m2": 2.01, "asymmetry": 0.05, "isotope": "91Zr", "quadrupole_coupling_size_MHz": 8.57, "highest_NQR_line_MHz": 2.57}, "Zr3": {"Vzz_1e21_V_per_m2": 1.67, "asymmetry": 0.03, "isotope": "91Zr", "quadrupole_coupling_size_MHz": 7.11, "highest_NQR_line_MHz": 2.13}, "Au1": {"Vzz_1e21_V_per_m2": -22.2, "asymmetry": 0.01, "Vzz_axis": "along c", "isotope": "197Au", "quadrupole_coupling_size_MHz": 294, "highest_NQR_line_MHz": 147}, "Au2": {"Vzz_1e21_V_per_m2": -16.6, "asymmetry": 0.03, "Vzz_axis": "along c", "isotope": "197Au", "quadrupole_coupling_size_MHz": 219, "highest_NQR_line_MHz": 110}}}, "ground_state": {"method": "r²SCAN", "program": "dft", "energy_above_hull_meV_per_atom": 24, "magnetic_order": "antiferromagnetic", "kind_of_order_is_decided_in_this_method": false}, "notes_on_the_results": {"notes": ["By Löwdin's projections in the DFT code, Au1's d orbitals hold 9.57 electrons, and dxy + dx²−y² − (dxz + dyz)/2 − dz² is −0.01, with z along the axis of Vzz; Au2's d orbitals hold 9.55 electrons, and dxy + dx²−y² − (dxz + dyz)/2 − dz² is +0.01, with z along the axis of Vzz. These counts move charge from anions to cations, so they compare only between sites with like neighbours, and to about 0.03 electron. A positive imbalance makes Vzz more positive, but uneven p orbitals, which aren't counted, often outweigh it.", "The gradient at Au1 and Au2 is less sure than the known error says. Those of linear gold(I) were 11 to 38% too small, and those of square-planar gold(III) up to 1.9 mm/s off, most of all where the measured one is near zero.", "At Zr1, Zr2 and Zr3, a coarser mesh of k-points may change the gradient by up to a quarter, or by 0.04 × 10²¹ V/m² where it is small.", "The remaining notes are on the crystal's structure and ground state.", "The magnetic order is undecided, since the lowest states are too close to rank with confidence.", "In its magnetic order, a distortion shifts atoms by up to 0.06 Å, which is averaged out in the structure that is given.", "We don't give the band gap with spin–orbit coupling, which is in doubt."]}, "run_times": {"this_property": ["r²SCAN single point with electric field gradients (32 atoms, 162 k-points, spin-polarised): 3.2 min on 16 vCPUs (Intel Xeon).", "r²SCAN single point with electric field gradients on a coarser k-mesh as a check (32 atoms, 84 k-points, spin-polarised): 80 s on 16 vCPUs (Intel Xeon).", "r²SCAN single point (32 atoms, 128 k-points, spin-polarised): 3.1 min on 16 vCPUs (AMD EPYC).", "Together these used 2.0 vCPU-hours."]}}